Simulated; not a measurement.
{"formula": "Y3CoAlS7", "space_group": "P6_3", "property": "phonon spectrum", "method": {"name": "harmonic phonons by finite displacements in r²SCAN", "program": "The DFT code for the forces and phonopy 4.13 for the interpolation, with our own scripts for the force constants and sums", "known_error": "This calculation's forces are unsound, so the errors that the method had in our tests don't apply to it."}, "notes": ["The force constants are from frozen waves at 8 distinct wavevectors, on a superlattice that is at least 12 Å across.", "Its magnetic state has less symmetry than its space group, as has any distortion that comes with it, which can split modes, and where it makes two kinds of one named point, the softer is listed.", "The LO–TO splitting is from Born charges and ε∞ found by perturbation theory with PBEsol+U, on the crystal as relaxed in PBEsol+U, with a U of 3.32 eV on Co, so the longitudinal modes and the highest frequency are less sure than the rest.", "The optical frequencies at Γ are without the shift of the longitudinal modes.", "The zone's boundary is listed only where a wave doubles the cell.", "The dispersion's lines are in the reciprocal axes of the conventional cell, and run from Γ up to the wave that doubles the primitive cell. A point with * is interpolated, which is least sure for the lowest branches, and can make a real mode imaginary. At ζ = 0 the longitudinal modes have their shift for that direction. The moments make some equivalent directions unlike. Each line is only one of those, and its indices don't say which.", "A negative frequency is an imaginary one.", "The remaining notes are on the crystal's structure and ground state.", "r²SCAN can choose the wrong magnetic order, or give one to a crystal that really has none."], "caution": "Some of these results are doubtful; see the notes after them.", "values": {"has_imaginary_modes": null, "most_imaginary_frequency_cm-1": null, "most_imaginary_at": null, "highest_frequency_cm-1": null, "optical_frequencies_at_gamma_cm-1": null, "highest_longitudinal_frequency_at_gamma_cm-1": null, "frequencies_at_zone_boundary_cm-1": null, "dispersion_cm-1": null, "density_of_states": null, "mean_frequency_cm-1": null, "zero_point_energy_meV_per_atom": null, "vibrational_entropy_J_per_K_mol_atoms": null, "isochoric_heat_capacity_J_per_K_mol_atoms": null}, "structure": {"cell": {"a": 9.6, "c": 6.146}, "sites": [["Y", "6c", 0.1543, 0.3777, 0], ["Co", "2a", 0, 0, 0.3281], ["Al", "2b", "1/3", "2/3", 0.426], ["S", "2b", "1/3", "2/3", 0.7887], ["S", "6c", 0.0912, 0.5698, 0.2713], ["S", "6c", 0.1019, 0.2351, 0.5929]], "relaxed_in": "r²SCAN", "starting_structure": "a calculated one from the Materials Project"}, "ground_state": {"method": "r²SCAN", "program": "dft", "energy_above_hull_meV_per_atom": 29, "magnetic_order": "antiferromagnetic", "kind_of_order_is_decided_in_this_method": false}, "notes_on_the_results": {"notes": ["Harmonic force constants are symmetric, but those from this crystal's frozen waves depart from that by up to 1.7 eV/Å², where under 0.01 is usual. So the waves' forces are unsound, perhaps because the electrons didn't keep one state as the atoms moved, and they don't show whether the crystal would distort. None of the spectrum's numbers counts as a value.", "There are imaginary modes at 4 of the 8 wavevectors that were calculated. The lowest calculated mode is 412i cm⁻¹ at M. It has 47% of its kinetic energy on S, 30% on Co and 22% on Y.", "The sums over the modes don't count as values, since they need every mode to be real. With every imaginary mode, which is 2.1% of all, taken as a real one of the same size, the sums over the zone give a mean frequency of 217 cm⁻¹, a zero-point energy of 40.3 meV per atom, and at 298 K an entropy of 28.6 and a heat capacity of 22.4 J/(K·mol of atoms). The lowest gap in the spectrum runs from 328 to 365 cm⁻¹.", "In a magnet with a gap, an imaginary mode of over half the spectrum's highest frequency may mean that the electrons' calculated state is itself unstable, or nearly so, to another order of charges or orbitals. Its size may then be far off, and it needn't show that the real crystal distorts.", "The forces are those of its calculated antiferromagnetic order at 0 K.", "The remaining notes are on the crystal's structure and ground state.", "In its magnetic order, a distortion shifts atoms by up to 0.02 Å, which is averaged out in the structure that is given.", "Without a U, the gap in r²SCAN of a compound with moments on an open d shell can be several times too narrow."]}, "run_times": {"this_property": ["r²SCAN single point, 325 runs (spin-polarised): from 6.5 min (48 atoms, 64 k-points) to 59 min (96 atoms, 32 k-points) on 16 vCPUs, summing to 101 h.", "PBEsol+U single point, 4 runs (48 atoms, 12 k-points, spin-polarised): 27 to 71 s each on 16 vCPUs (AMD EPYC), summing to 3.6 min.", "PBEsol+U search for the lowest filling of the orbitals (48 atoms, 4 k-points, spin-polarised, light settings): 8.9 min on 4 vCPUs (AMD EPYC).", "PBEsol+U search for the lowest filling of the orbitals (48 atoms, 4 k-points, spin-polarised, light settings): 3.6 min on 16 vCPUs (AMD EPYC).", "PBEsol+U relaxation, 4 runs (48 atoms, spin-polarised): from 25 s (12 k-points, 2 steps) to 98 s (12 k-points, 5 steps) on 16 vCPUs (AMD EPYC), summing to 4.4 min.", "PBEsol+U single point with band energies, 2 runs (48 atoms, 48 k-points, spin-polarised): 1.9 min (bands at 21 k-points) and 4.2 min (bands at 61 k-points) on 16 vCPUs (AMD EPYC).", "PBEsol+U DFPT permittivity and Born charges with their ground state (48 atoms, 24 k-points, spin-polarised): 3.0 h on 32 vCPUs (Intel Xeon).", "phonopy, phonon spectrum and thermal properties from given force constants (24 atoms): 7 s on 4 vCPUs (AMD EPYC).", "phonopy, phonon density of states from given force constants (24 atoms): 3 s on 4 vCPUs (AMD EPYC).", "phonopy, phonon dispersion from given force constants (24 atoms): 2 s on 4 vCPUs (AMD EPYC).", "Together these used 1723 vCPU-hours."]}}